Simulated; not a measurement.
{"formula": "TmRhSn", "space_group": "P-62m", "property": "orbital make-up of the electronic states", "method": {"name": "r²SCAN, with Löwdin's projections of the states", "program": "our DFT code", "known_error": "In our tests on 61 crystals, our DFT code and VASP agreed within 0.05 eV on a centre and 1 point on a share nine times in ten, but another choice of orbitals often changes a share by 10 to 60% of itself, and typically moves a centre by 0.1 eV, or by 0.3 for an early metal's d and 0.7 for a metal's p."}, "notes": ["Our DFT code projects the states on free atoms' orbitals, made orthogonal by Löwdin's method, and our own script averages over energy, so counts and shares are approximate.", "A shell's centre is the mean energy of the middle 80% of its filled states, over all its element's atoms, and its marks are the means around their 10% and 90% points. Its count includes its share of the bonds, so a formally empty shell has one too.", "Energies are from the Fermi level, and states are counted down to −12 eV, or −17 for Tm 5d, Sn 5s and Sn 5p. A shell may have gaps between its marks, so its centre is a mean and needn't be a level. Weight in a distant band can pull a mark far out, and the centre too.", "Densities of states are of both spins, and are converged to about 5%, except beside narrow peaks and in dips. Those at the Fermi level are averaged over about 0.1 eV, so beside a steep edge they take in its tail.", "The rest of the states lies in shells that aren't named, such as most elements' outer s, or in no orbital, as between the atoms. Most metals' empty p shells aren't projected on, so their neighbours' counts and shares take in part of that weight.", "The d shell of Tm is wide enough to take in part of the neighbours' states, so its weight in the filled states and at the Fermi level can be too high.", "These states are calculated without spin–orbit coupling, which would split Sn 5p.", "The remaining notes are on the crystal's structure and ground state.", "Tm is calculated as trivalent, with its 4f electrons held in the core, so their moment and levels are left out. Its PAW file is pslibrary's, regenerated with an added f projector that was set by agreement with VASP.", "The ground state's values with spin–orbit coupling are our DFT code's without it, plus the changes that VASP finds in r²SCAN, since our DFT code can't add it with our PAW files that hold 4f electrons in the core."], "caution": "The crystal's structure or ground state is in some doubt; see the notes after the results.", "structure": {"cell": {"a": 7.55, "c": 3.685}, "sites": [["Tm", "3f", 0.4024, 0, 0], ["Rh", "1a", 0, 0, 0], ["Rh", "2d", "1/3", "2/3", 0.5], ["Sn", "3g", 0.7337, 0, 0.5]], "relaxed_in": "r²SCAN", "starting_structure": "a measured one from the Crystallography Open Database"}, "values": {"filled_shells": {"Tm 5d": {"electrons_per_atom": 2.1, "centre_eV": -2.48, "lower_mark_eV": -6.4, "upper_mark_eV": -0.4}, "Rh 4d": {"electrons_per_atom": 8.4, "centre_eV": -2.33, "lower_mark_eV": -3.8, "upper_mark_eV": -1.0}, "Sn 5s": {"electrons_per_atom": 1.3, "centre_eV": -7.88, "lower_mark_eV": -9.3, "upper_mark_eV": -3.9}, "Sn 5p": {"electrons_per_atom": 2.8, "centre_eV": -2.91, "lower_mark_eV": -5.3, "upper_mark_eV": -0.4}}, "states_at_the_fermi_level_per_eV_per_atom": 0.53, "mean_states_per_eV_per_atom_in_ranges_from_the_fermi_level": {"−1.5 to 0 eV": 0.69, "−0.3 to 0 eV": 0.64, "0 to 0.3 eV": 0.41, "0 to 1.5 eV": 0.32}, "shares_at_the_fermi_level_percent": {"Sn 5p": 32, "Rh 4d": 30, "Tm 5d": 30, "Sn 5s": 1, "the rest": 7}, "states_at_the_fermi_level_per_eV_per_atom_of_its_element": {"Tm 5d": 0.47, "Rh 4d": 0.48, "Sn 5s": 0.015, "Sn 5p": 0.51}}, "ground_state": {"method": "r²SCAN", "program": "our DFT code", "energy_above_hull_meV_per_atom": 0, "magnetic_order_without_4f_moments": "none"}, "notes_on_the_results": {"notes": ["Within 1.5 eV of the Fermi level the density of states, per eV and atom and averaged over about 0.1 eV, is highest (0.87) at −1.10 eV. Within 1.5 eV of the Fermi level it is lowest (0.25) at +0.90 eV.", "The remaining notes are on the crystal's structure and ground state.", "Learned potentials relaxed some other structures of this formula and put them higher, and DFT didn't calculate them, so one may still be lower."]}, "run_times": {"this_property": ["Our DFT code, r²SCAN single point with density of states (9 atoms, 360 k-points, 1,800-point k-mesh for the density of states): 27 s on 16 vCPUs (AMD EPYC)."]}}